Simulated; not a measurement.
{"formula": "VPO4", "space_group": "Cmcm", "property": "magnetic ground state among collinear orders", "method": {"name": "r²SCAN+U (U = 1 eV on V)", "program": "dft", "known_error": "On oxides and halides with a U in our tests, it told rightly whether a magnet has a net moment or is an antiferromagnet in 158 of 184, missed measured ordered moments by 0.3 μB on average, and gave an order to 10 of 11 that really have none."}, "notes": ["The moments are spins alone, and a site's is that within a sphere whose radius is about 0.4 of its atom's shortest bond.", "In our tests on oxides, the gap in r²SCAN with a U missed measured ones by 0.5 eV on average, and was about as often too wide as too narrow."], "caution": "Some of these results are doubtful; see the notes after them.", "values": {"magnetic_order": "antiferromagnetic", "kind_of_order_is_decided_in_this_method": true, "net_moment_μB_per_formula_unit": 0.0, "site_moments_μB": {"V": [1.52, -1.52]}, "list_of_orders": [{"order": "the ground state's order (spins opposed in all of the V–V pairs at 3.18 Å and all at 4.69 Å)", "energy_meV_per_magnetic_atom": -19.7}, {"order": "spins opposed in all of the V–V pairs at 3.18 Å and half at 4.69 Å", "energy_meV_per_magnetic_atom": -19.5}, {"order": "spins opposed in all of the V–V pairs at 3.18 Å and none at 4.69 Å", "energy_meV_per_magnetic_atom": -17.5}, {"order": "spins opposed in half of the V–V pairs at 3.18 Å and all at 4.69 Å", "energy_meV_per_magnetic_atom": -10.2}, {"order": "parallel spins", "energy_meV_per_magnetic_atom": 0}]}, "structure": {"cell": {"a": 5.25, "b": 7.81, "c": 6.294}, "sites": [["V", "4a", 0, 0, 0], ["P", "4c", 0, 0.3505, 0.25], ["O", "8f", 0, 0.2439, 0.0482], ["O", "8g", 0.2432, 0.4659, 0.25]], "relaxed_in": "r²SCAN+U (U = 1 eV on V)", "starting_structure": "a measured one from the Crystallography Open Database"}, "measured": ["The measured magnetic order is antiferromagnetic, doubling the 5.2 Å axis, antiparallel along the chains, at 2 K, by neutron diffraction, on a powder (Glaum et al., Journal of Solid State Chemistry, 1996).", "The measured ordered moment of its V atoms is 0.8 μB, at 2 K, by neutron diffraction, on a powder (Glaum et al., Journal of Solid State Chemistry, 1996).", "A real order can be non-collinear, or repeat over a longer distance than any of the few arrangements that are calculated.", "An ordered moment that is measured by neutrons includes the orbital part, and in an antiferromagnet is lowered by zero-point fluctuations of the spins, while a calculated one is the spin within a sphere."], "ground_state": {"method": "r²SCAN+U", "program": "dft", "energy_above_hull_meV_per_atom": 0}, "notes_on_the_results": {"notes": ["By their coarse meshes of k-points, the list's energies can be several meV off.", "Spins are opposed in all of the V–V pairs at 3.15 Å. The spins form alternating (011) layers, 2.5 Å apart.", "This is the lowest state found from ten collinear starts. The list's distances and energies, per V, are from rougher runs with fewer k-points, on the structure relaxed from parallel spins. With the two compared states relaxed and with the full k-points, this state lies 22 meV per V below parallel spins. The list leaves out further states, from −10.2 up.", "The electrons with a U may settle in several states, and this is the lowest that a search found in this cell."]}}